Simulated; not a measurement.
{"formula": "Pu2Cl2F3", "space_group": "C2/m", "property": "effective masses", "method": {"name": "r²SCAN without spin–orbit coupling or phonons, as the bare bands' conductivity masses, averaged over each edge's carriers at 300 K", "program": "The DFT code and BoltzTraP2 26.3.1"}, "notes": ["A carrier's mass is the harmonic mean over directions.", "The distance to the next band is the least at one k-point, among the states within 0.1 eV of the edge.", "The moments are held in their order, which a real crystal may have lost at 300 K. Another order, even of nearly the same energy, can halve or double a heavy mass.", "Values are capped at 50 mₑ. A heavier mass is only rough, and the interpolation's noise can make it far too light.", "The magnetic cell is 4 times as large as the crystal's primitive cell. That folds the bands, so the next band can be the same one, brought from another wavevector.", "In reality an actinide's 5f bands are much changed by spin–orbit coupling and by correlation, which are left out, so the figures for any edge that is made of them are only a rough guide.", "The remaining notes are on the crystal's structure and ground state.", "A partly filled 5f shell has several states in r²SCAN, and a calculation can end in one that is up to 0.1 eV per atom above the lowest, with another gap and another ranking of the magnetic orders.", "r²SCAN puts the filled 5f levels of plutonium too high and the empty ones too low, so the real gap may be much wider than r²SCAN's, as it was by 1.5 to 2 eV in our tests of three dioxides.", "r²SCAN can choose the wrong magnetic order, or give one to a crystal that really has none."], "caution": "Some of these results are doubtful; see the notes after them.", "structure": {"cell": {"a": 10.324, "b": 3.914, "c": 7.009, "beta": 114.3}, "sites": [["Pu", "4i", 0.3501, 0, 0.7758], ["Cl", "4i", 0.3622, 0, 0.2074], ["F", "2a", 0, 0, 0], ["F", "4i", 0.1578, 0, 0.431]], "relaxed_in": "r²SCAN", "starting_structure": "a calculated one from the Alexandria database"}, "values": {"electron_mass_mₑ": 28, "electron_masses_by_direction_mₑ": {"at 4° from c": 11, "at 4° from the normal to the bc plane": "over 50", "along b": "over 50"}, "electron_density_of_states_mass_mₑ": 21, "effective_density_of_conduction_states_at_300_K_per_cm3": 2.5e+21, "distance_to_the_next_conduction_band_of_its_spin_eV": 0.0, "hole_mass_mₑ": 21, "hole_masses_by_direction_mₑ": {"along a": 7.8, "along b": "over 50", "normal to the ab plane": "over 50"}, "hole_density_of_states_mass_mₑ": 18, "effective_density_of_valence_states_at_300_K_per_cm3": 2e+21, "distance_to_the_next_valence_band_of_its_spin_eV": 0.0}, "ground_state": {"method": "r²SCAN", "program": "dft", "energy_above_hull_meV_per_atom": 16, "magnetic_order": "antiferromagnetic"}, "notes_on_the_results": {"notes": ["Electrons: 11.0 mₑ at 4° from c, 65 at 4° from the normal to the bc plane and 1400 along b, with a harmonic mean of 28.1. Their density-of-states mass, with all bands and valleys, is 21.4 mₑ. At the edge's own wavevector, the next band of its spin lies 0.02 eV higher. Among the states within 0.1 eV of the edge, that vertical distance falls to zero.", "Holes: 7.76 mₑ along a, 93 along b and over 240 normal to the ab plane, with a harmonic mean of 20.9. Their density-of-states mass, with all bands and valleys, is 18.3 mₑ. At the edge's own wavevector, the next band of its spin lies 0.04 eV lower. Among the states within 0.1 eV of the edge, that vertical distance falls to zero.", "The gap of these bands, 0.50 eV, is well under HSE06's, 1.63, so their edges may be other states than the real ones, or have other shapes.", "A check of the slopes at some points suggests that the interpolation makes the holes about 10% too light.", "The remaining notes are on the crystal's structure and ground state.", "The ground state's moments on plutonium are the spins alone, without the orbital moments that spin–orbit coupling brings. The real moments on plutonium, and their order, may be quite different, or they may vanish.", "The ground state's band edges weren't searched for again with spin–orbit coupling, so its gap with that may be too wide."], "on_the_method": {"known_error": "We have no test on magnets or on bands as narrow as its electrons' and holes', whose masses depend strongly on the functional, and whose real carriers often hop as small polarons."}}, "run_times": {"this_property": ["r²SCAN single point with band energies, 5 runs (28 atoms, 96 k-points, spin-polarised): from 97 s (bands at 39 k-points) to 12 min (bands at 320 k-points) on 16 vCPUs, summing to 30 min.", "BoltzTraP2, band interpolation and Boltzmann transport (28 atoms, 32 bands, 130 irreducible k-points): 8 s on 4 vCPUs (AMD EPYC).", "Together these used 8.0 vCPU-hours."]}}